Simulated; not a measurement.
{"material": "amorphous Fe₅₁B₂₀Ni₁₈Nb₁₁", "nominal_atomic_percent": {"B": 20.0, "Fe": 51.0, "Nb": 11.0, "Ni": 18.0}, "how_its_cells_were_made": "The learned potential PET-OMat-S 1.0 cooled 4 melts of about 100 atoms (starting temperature 2800 to 3100 K) at 77 to 87 K/ps, with its pressure corrected to DFT's, to 45% of their starting temperature, and then to 300 K in a few ps. VASP, in r²SCAN at one k-point, with collinear spin from a ferromagnetic start, then relaxed each glass's atoms and volume at 0 K. So fast a quench leaves more disorder than a real glass has, and the composition may really crystallise or unmix.", "cell": "Number 1 of 4. One cell's values scatter about the glass's.", "atoms_in_the_cell": {"B": 19, "Fe": 50, "Nb": 11, "Ni": 18}, "structure": {"method": "A learned potential's quench, relaxed in r²SCAN by VASP.", "cubic_cell_side_angstrom": 10.272, "positions_angstrom": {"B": [[6.3, 9.1, 6.73], [0.72, 5.53, 1.54], [2.77, 7.15, 0.73], [3.54, 7.45, 6.97], [0.29, 8.88, 4.1], [1.21, 2.03, 7.77], [6.61, 2.04, 2.76], [2.98, 4.84, 8.31], [8.34, 4.29, 7.59], [8.85, 3.86, 2.35], [5.96, 4.77, 10.01], [6.57, 0.82, 10.23], [8.94, 3.96, 9.25], [4.82, 8.1, 4.05], [7.93, 7.15, 2.83], [10.18, 2.62, 2.58], [5.1, 2.89, 7.53], [4.08, 9.68, 1.36], [1.91, 7.39, 9.51]], "Fe": [[2.31, 3.71, 1.62], [2.1, 5.33, 10.14], [1.63, 6.56, 7.69], [2.84, 0.84, 7.34], [10.04, 5.97, 9.65], [8.71, 0.34, 9.09], [7.56, 0.6, 6.32], [2.15, 1.78, 3.19], [4.58, 8.96, 8.07], [3.34, 1.32, 1.06], [7.71, 9.56, 0.9], [2.18, 2.81, 9.52], [3.09, 9.05, 10.01], [6.65, 6.68, 0.96], [8.33, 7.84, 9.7], [0.39, 4.43, 3.35], [10.24, 3.87, 0.69], [3.98, 10.08, 3.45], [0.86, 5.63, 5.49], [10.21, 0.6, 3.11], [4.55, 1.1, 9.25], [5.72, 2.72, 0.86], [9.28, 4.28, 5.8], [5.73, 0.51, 1.84], [9.57, 0.11, 5.28], [7.54, 5.6, 8.95], [9.19, 6.52, 7.32], [5.97, 1.62, 4.57], [4.01, 9.4, 5.85], [5.56, 4.91, 7.71], [8.43, 5.37, 3.89], [5.29, 0.99, 6.87], [10.06, 2.11, 9.35], [6.41, 8.6, 2.66], [0.17, 6.88, 3.47], [3.14, 3.2, 7.0], [7.25, 5.64, 6.09], [0.21, 8.46, 8.83], [4.27, 7.72, 2.05], [2.19, 8.84, 7.56], [0.62, 7.53, 0.88], [1.57, 0.41, 9.45], [5.3, 7.17, 5.96], [8.96, 5.96, 1.57], [2.71, 4.17, 4.21], [0.26, 8.2, 6.14], [3.63, 1.7, 5.13], [4.28, 3.69, 9.46], [1.74, 10.21, 5.06], [9.19, 2.23, 7.13]], "Nb": [[0.65, 4.24, 7.87], [8.39, 1.76, 1.23], [8.14, 7.98, 5.02], [4.56, 5.08, 1.68], [7.0, 2.62, 8.83], [4.37, 6.61, 9.28], [8.51, 2.48, 4.29], [5.17, 4.08, 5.11], [2.46, 7.69, 4.79], [1.81, 9.28, 2.25], [0.97, 2.44, 5.43]], "Ni": [[2.28, 6.24, 2.45], [7.71, 4.2, 0.61], [3.37, 5.55, 6.39], [9.2, 8.66, 2.53], [0.33, 0.24, 7.36], [8.58, 8.96, 7.37], [7.76, 0.22, 3.42], [10.06, 9.82, 0.59], [6.08, 9.52, 4.84], [4.08, 6.11, 4.02], [5.54, 8.87, 0.16], [6.31, 6.36, 3.72], [7.01, 3.14, 6.39], [6.64, 9.92, 8.57], [6.72, 7.5, 7.87], [0.93, 1.61, 1.14], [4.45, 2.6, 2.91], [6.73, 3.98, 2.84]]}}, "density": {"method": "The volume that VASP's r²SCAN gave after the learned potential's quench.", "known_error": "Against 31 measured amorphous metals it was 3% high on average, and its root-mean-square error in a change was 9%.", "g_per_cm3": 7.78}}